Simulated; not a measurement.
{"formula": "SrPd6Ga4", "space_group": "P-6m2", "property": "plasma frequency and Fermi velocity", "method": {"name": "r²SCAN", "program": "The DFT code and BoltzTraP2 26.3.1", "known_error": "In our tests on 28 metals, its plasma frequencies missed the measured ones by 13% in the median and were mostly too high, most of all in the magnets Fe and FeSn, at 1.7 and 2.6 times the measured."}, "notes": ["BoltzTraP2 interpolated the bands from 252 irreducible k-points. The sums over the Fermi surface are at 300 K, without spin–orbit coupling. The plasma frequency is Drude's, unscreened. All electrons are taken to have one mean free path λ, which isn't calculated. Correlations that make electrons heavier are left out."], "values": {"plasma_frequency_eV": 3.9, "rms_fermi_velocity_1e5_m_per_s": 5.13, "resistivity_times_mean_free_path_1e-16_ohm_m2": 18.5, "lowest_plasma_frequency_eV": 3.88, "highest_plasma_frequency_eV": 3.91, "resistivity_times_mean_free_path_along_best_axis_1e-16_ohm_m2": 17.6, "resistivity_times_mean_free_path_along_worst_axis_1e-16_ohm_m2": 18.9}, "structure": {"cell": {"a": 7.307, "c": 3.971}, "sites": [["Sr", "1a", 0, 0, 0], ["Pd", "3j", 0.5328, 0.4672, 0], ["Pd", "3k", 0.2016, 0.7984, 0.5], ["Ga", "1c", "1/3", "2/3", 0], ["Ga", "3k", 0.7973, 0.2027, 0.5]], "relaxed_in": "r²SCAN", "starting_structure": "a calculated one from the Alexandria database"}, "ground_state": {"method": "r²SCAN", "program": "dft", "energy_above_hull_meV_per_atom": 0, "magnetic_order": "none"}, "notes_on_the_results": {"notes": ["The plasma frequency is 3.91 eV in the ab plane and 3.88 along c, with a root mean square of 3.90. On their own k-mesh, these sums have 0.37 states per eV and atom at the Fermi level.", "The resistivity times λ is 18.9 × 10⁻¹⁶ Ω m² in the ab plane and 17.6 along c, with a harmonic mean of 18.5."]}, "run_times": {"this_property": ["r²SCAN single point with band energies (11 atoms, 360 k-points, bands at 56 k-points): 32 s on 4 vCPUs (AMD EPYC).", "r²SCAN single point with band energies, 4 runs (11 atoms, 360 k-points): from 17 s (bands at 108 k-points) to 35 s (bands at 320 k-points) on 16 vCPUs (AMD EPYC), summing to 1.9 min.", "BoltzTraP2, band interpolation and Boltzmann transport, 3 runs (11 atoms, 5 bands): from 6 s (56 irreducible k-points) to 7 s (252 irreducible k-points) on 4 vCPUs (Intel Xeon), summing to 19 s.", "Together these used 34 vCPU-minutes."]}}